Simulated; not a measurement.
{"film": "amorphous In–Ga–Zn oxide (In:Ga:Zn = 2:1:2)", "defect": "an oxygen vacancy", "method": "Plane-wave PAW DFT in VASP 6.6.1, with the potentials In_d, Ga_d_GW, Zn, O and H, at 450 eV, in a periodic amorphous cell of about 72 metal atoms, made self-consistent at the one k-point (¼, ¼, ¼). Each run begins with a rough one in PBEsol, which in a charged cell gives a BRMIX warning, as it starts from neutral atoms. Every run is a single point at a structure that r²SCAN relaxed in our DFT code, in a cell that a learned potential had quenched. A defect's structure is a minimum from a search about one site. It needn't be the lowest there, nor its charge the stable one. The cell has one defect for about 100 O, and a uniform background cancels any charge. Its O are matched to the perfect film's by the least movement, which also names any vacant site, and a distance from the defect is from the nearest of that site and its H. r²SCAN and LAK are meta-GGAs, and HSE06 is a screened hybrid. A shift is a core electron's binding energy, as XPS sees it, less its element's mean in the perfect cell. An initial-state shift has no hole, and is that of the depth of r²SCAN's 1s level, for the metals too. A shift with the hole comes from the cost in total energy of taking an electron from one atom's O 1s, In 3d, Ga 2p or Zn 2p shell and out of the cell, while the valence electrons relax, without spin, and the atoms and the other core electrons are held. That cost less the 1s level's depth is set against its mean over eight O, or two atoms of that metal, drawn at random from the perfect cell, and the difference is added to the initial-state shift. A defect's cell is aligned with the perfect one on the levels of the half of the atoms that lie furthest from the defect. The atoms described are any hydroxyl's O, the nearest metal to any H on metal and, where electrons are trapped, the nearby metal or pair of metals whose spheres gain most s electrons in r²SCAN. Beside an H, those must also match the metals that hold the electrons in our DFT code. If that leaves no O or no metal, the most changed one is added, which is that within 4 Å whose 1s level the defect moves most, up or down. In, Ga and Zn count as bonded to O within 2.65, 2.35 and 2.5 Å, and to H within 2.45, 2.2 and 2.25, and H to O within 1.3.", "film's_making": "The film is modelled by 7 cubic, periodic and stoichiometric cells of 161 atoms, with no surface and no hydrogen of their own. A learned potential cooled each from a melt, at 10 K/ps from 1,900 to 700 K, at no pressure. 1 more of this film's cells was dropped for beginning to crystallise. r²SCAN relaxed the cells to zero pressure, though a cube keeps a shear stress of about 1 GPa, and aged them: it put a vacancy (neutral, and +2) or a proton at each O, or a hydride beside each metal atom, relaxed, undid that and relaxed again, and kept any form that was over 0.04 eV lower with no O–O or metal–metal bond. A wider search can still find lower ones. A sputtered or ALD film isn't made so, and its structure may differ.", "known_errors": "An initial-state shift can have the wrong sign beside a defect: in our first 450 or so defects, r²SCAN's hole added 0.4 to 1.0 eV at a hydroxyl, and took 0.3 to 1.0 eV from a metal with trapped electrons, 0.2 ± 0.1 from a hydride's metal and 0.1 ± 0.2 from an O beside a vacancy. Beside a charged defect that was alone, with no free carriers, the shifts would be roughly 0.2 eV higher for each positive charge and lower for each negative one, which can be 100% of them, and that isn't added. The few drawn atoms leave the zero of the shifts with a hole unsure by about 0.04 eV, or 8% of a shift of 0.5 eV. In five defects' cells, a cutoff of 600 eV or four k-points moved r²SCAN's shifts by at most 0.01 eV, or 2% of their mean size. Between gases, such shifts were within about 5% of those of PySCF with all electrons, though each metal had only two or three gases. No larger cell was tried, and no second code has repeated a film.", "lab_check": "Against hydroxyls' measured O 1s shifts in eight crystalline hydroxides and oxyhydroxides, r²SCAN's were 14% (0.16 eV) off on average, mostly too small, which passes our bar of 25%. LAK's and HSE06's were 12% off. In amorphous InGaZnO₄, ZnGa₂O₄ and ZnAl₂O₄, seven separations of O 1s from a metal's line, less the same in that metal's own oxide, were 92% (0.23 eV) off in r²SCAN, which misses that bar, though the sources themselves scatter by 0.1 to 0.3 eV. The shifts of metal–metal bonds in GaSe and InSe had the right sign and were 33% too small, but are too few for a test. No shift at a vacancy or a hydride was checked.", "series": "XPS shifts: oxygen vacancies in amorphous In–Ga–Zn oxide (In:Ga:Zn = 2:1:2)", "cell": {"name": "cell 2, site 97", "atoms_with_no_defect": "In28 Ga14 Zn28 O91", "side_Å": 12.71, "film's_density_g/cm³": 6.03}, "charge": "+2", "metals_about_the_vacant_site_in_the_perfect_film": "In2Zn", "atoms_within_4_Å_of_the_defect_or_described_below,_by_their_numbers_in_this_cell,_xyz_in_Å": "the vacant site: 0.00 0.00 0.00; In 1: 0.17 1.17 -1.70; O 80: 1.27 1.90 0.27; In 6: 1.13 -2.14 0.02; O 96: -1.87 1.39 -0.91; O 83: 2.11 -0.78 1.22; Zn 53: -2.32 0.92 0.96; O 81: -2.38 -1.02 1.00; O 132: -0.32 -2.67 -1.39; Ga 32: 2.72 0.95 1.01; O 134: 0.10 -0.18 -3.30; O 70: -1.28 1.80 2.47; O 109: -0.51 -2.98 1.41; Zn 51: 0.25 2.83 1.81; O 94: 2.65 -1.70 -1.54; Ga 39: -1.78 -1.95 2.45; O 133: -0.11 3.17 -1.78; O 152: 2.37 1.41 -2.67; O 73: 1.63 0.90 3.43; Zn 58: -0.19 0.80 3.87; Zn 66: -1.79 3.50 -0.74", "about_this_form": ["A wider search in r²SCAN has since found a lower form at this site and charge."], "atoms": [{"line": "O 1s of atom 80", "is": "the most changed O within 4 Å", "neighbours_(and_how_many_O_each_metal_has)": "Ga at 1.88 Å (4 O), Zn at 2.07 Å (4 O), In at 2.25 Å (6 O), In at 2.37 Å (5 O)", "from_the_defect_Å": 2.31, "in_the_perfect_film": "Ga at 1.80 Å (5 O), Zn at 1.94 Å (4 O), In at 2.08 Å (6 O)", "moved_from_there_Å": 0.79, "initial-state_shift_in_r²SCAN_eV": 0.69, "of_which_the_change_from_the_perfect_film_eV": 1.19, "shift_with_the_hole_eV": {"r²SCAN": 0.55, "LAK": 0.58, "HSE06": 0.59}}, {"line": "In 3d of atom 1", "is": "the most changed metal within 4 Å", "neighbours": "O at 2.02, 2.10, 2.20, 2.37 and 2.42 Å; nearest metal Zn at 3.15 Å", "from_the_defect_Å": 2.07, "in_the_perfect_film": "O at 2.02, 2.05, 2.08 and 2.17 Å; nearest metal Zn at 3.09 Å", "moved_from_there_Å": 0.4, "initial-state_shift_in_r²SCAN_eV": 0.91, "of_which_the_change_from_the_perfect_film_eV": 0.97, "shift_with_the_hole_eV": {"r²SCAN": 0.7, "LAK": 0.71, "HSE06": 0.8}}], "other_atoms_within_4_Å": {"columns": "the atom (and its neighbours), its distance from the defect in Å, its initial-state shift in r²SCAN, and the change in that from the perfect film, in eV", "rows": ["In 6 (5 O, was 6 O) 2.42 0.44 0.72", "O 96 (InZn3) 2.50 0.45 0.53", "O 83 (InGaZn) 2.56 0.05 0.39", "Zn 53 (4 O, was 5 O) 2.67 -0.06 0.55", "O 81 (GaZn2) 2.77 -0.03 0.37", "O 132 (In3) 3.03 0.12 0.50", "Ga 32 (4 O, was 5 O) 3.05 0.30 0.34", "O 134 (In2Zn2) 3.31 0.48 0.14", "O 70 (GaZn3) 3.31 0.60 0.55", "O 109 (In3Ga) 3.33 0.30 0.17", "Zn 51 (4 O) 3.37 0.20 0.53", "O 94 (InGaZn2) 3.51 0.50 0.26", "Ga 39 (5 O) 3.61 0.23 0.13", "O 133 (In2Zn2) 3.64 -0.19 0.08", "O 152 (InGa2Zn, was Ga2Zn) 3.84 0.52 0.34", "O 73 (InZn2, was InGaZn2) 3.90 -0.43 -0.49", "Zn 58 (4 O) 3.96 0.11 0.01", "Zn 66 (4 O) 4.00 0.33 0.22"]}, "initial-state_shifts_in_r²SCAN_of_the_cell's_90_O": {"mean_change_from_the_perfect_film_of_the_12_within_4_Å_eV": 0.33, "greatest_eV": {"here": 0.77, "at_the_same_sites_in_the_perfect_film": 0.9}, "number_over_+0.8_eV": {"here": 0, "at_the_same_sites_in_the_perfect_film": 1}}, "rough_addition_to_the_shifts_beside_the_defect_if_it_were_alone,_with_no_background_or_free_carriers,_as_a_point_charge_in_the_film's_calculated_static_permittivity_eV": 0.4, "mean_seconds_for_one_hole_on_16_vCPUs,_with_the_last_two_starting_from_r²SCAN's_orbitals": {"the start in PBEsol": 287, "r²SCAN": 454, "LAK": 558, "HSE06": 2824}, "run_times": ["r²SCAN ground state, with core levels and field gradients, in VASP, 2 runs (160 to 161 atoms): 622 to 639 s each on 16 vCPUs (AMD EPYC).", "single points with a core hole in r²SCAN, then LAK, then HSE06, in VASP, 2 runs (160 atoms): 3,726 to 4,521 s each on 16 vCPUs (AMD EPYC, Intel Xeon).", "LAK ground state, with core levels and field gradients, in VASP (160 atoms): 836 s on 16 vCPUs (AMD EPYC).", "HSE06 ground state, with core levels and field gradients, in VASP (160 atoms): 4,053 s on 16 vCPUs (AMD EPYC)."]}